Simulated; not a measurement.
{"film": "amorphous In–Ga–Zn oxide (In:Ga:Zn = 2:1:1)", "defect": "one added H", "method": "Plane-wave PAW DFT in VASP 6.6.1, with the potentials In_d, Ga_d_GW, Zn, O and H, at 450 eV, in a periodic amorphous cell of about 72 metal atoms, made self-consistent at the one k-point (¼, ¼, ¼). Each run begins with a rough one in PBEsol, which in a charged cell gives a BRMIX warning, as it starts from neutral atoms. Every run is a single point at a structure that r²SCAN relaxed in our DFT code, in a cell that a learned potential had quenched. A defect's structure is a minimum from a search about one site. It needn't be the lowest there, nor its charge the stable one. The cell has one defect for about 100 O, and a uniform background cancels any charge. Its O are matched to the perfect film's by the least movement, which also names any vacant site, and a distance from the defect is from the nearest of that site and its H. r²SCAN and LAK are meta-GGAs, and HSE06 is a screened hybrid. A shift is a core electron's binding energy, as XPS sees it, less its element's mean in the perfect cell. An initial-state shift has no hole, and is that of the depth of r²SCAN's 1s level, for the metals too. A shift with the hole comes from the cost in total energy of taking an electron from one atom's O 1s, In 3d, Ga 2p or Zn 2p shell and out of the cell, while the valence electrons relax, without spin, and the atoms and the other core electrons are held. That cost less the 1s level's depth is set against its mean over eight O, or two atoms of that metal, drawn at random from the perfect cell, and the difference is added to the initial-state shift. A defect's cell is aligned with the perfect one on the levels of the half of the atoms that lie furthest from the defect. The atoms described are any hydroxyl's O, the nearest metal to any H on metal and, where electrons are trapped, the nearby metal or pair of metals whose spheres gain most s electrons in r²SCAN. Beside an H, those must also match the metals that hold the electrons in our DFT code. If that leaves no O or no metal, the most changed one is added, which is that within 4 Å whose 1s level the defect moves most, up or down. In, Ga and Zn count as bonded to O within 2.65, 2.35 and 2.5 Å, and to H within 2.45, 2.2 and 2.25, and H to O within 1.3.", "film's_making": "The film is modelled by 8 cubic, periodic and stoichiometric cells of 171 atoms, with no surface and no hydrogen of their own. A learned potential cooled each from a melt, at 10 K/ps from 1,900 to 700 K, at no pressure. r²SCAN relaxed the cells to zero pressure, though a cube keeps a shear stress of about 1 GPa, and aged them: it put a vacancy (neutral, and +2) or a proton at each O, or a hydride beside each metal atom, relaxed, undid that and relaxed again, and kept any form that was over 0.04 eV lower with no O–O or metal–metal bond. A wider search can still find lower ones. A sputtered or ALD film isn't made so, and its structure may differ.", "known_errors": "An initial-state shift can have the wrong sign beside a defect: in our first 450 or so defects, r²SCAN's hole added 0.4 to 1.0 eV at a hydroxyl, and took 0.3 to 1.0 eV from a metal with trapped electrons, 0.2 ± 0.1 from a hydride's metal and 0.1 ± 0.2 from an O beside a vacancy. Beside a charged defect that was alone, with no free carriers, the shifts would be roughly 0.2 eV higher for each positive charge and lower for each negative one, which can be 100% of them, and that isn't added. The few drawn atoms leave the zero of the shifts with a hole unsure by about 0.04 eV, or 8% of a shift of 0.5 eV. In five defects' cells, a cutoff of 600 eV or four k-points moved r²SCAN's shifts by at most 0.01 eV, or 2% of their mean size. Between gases, such shifts were within about 5% of those of PySCF with all electrons, though each metal had only two or three gases. No larger cell was tried, and no second code has repeated a film.", "lab_check": "Against hydroxyls' measured O 1s shifts in eight crystalline hydroxides and oxyhydroxides, r²SCAN's were 14% (0.16 eV) off on average, mostly too small, which passes our bar of 25%. LAK's and HSE06's were 12% off. In amorphous InGaZnO₄, ZnGa₂O₄ and ZnAl₂O₄, seven separations of O 1s from a metal's line, less the same in that metal's own oxide, were 92% (0.23 eV) off in r²SCAN, which misses that bar, though the sources themselves scatter by 0.1 to 0.3 eV. The shifts of metal–metal bonds in GaSe and InSe had the right sign and were 33% too small, but are too few for a test. No shift at a vacancy or a hydride was checked.", "series": "XPS shifts: added H atoms in amorphous In–Ga–Zn oxide (In:Ga:Zn = 2:1:1)", "cell": {"name": "cell 6, site 131", "atoms_with_no_defect": "In36 Ga18 Zn18 O99", "side_Å": 13.0, "film's_density_g/cm³": 6.1}, "charge": "−1", "hydrogen_is": "a hydroxyl", "atoms_within_4_Å_of_the_defect_or_described_below,_by_their_numbers_in_this_cell,_xyz_in_Å": "H 171: 0.00 0.00 0.00; O 79: 0.26 -0.55 0.77; O 128: -0.42 0.69 -1.46; Ga 53: 0.66 -2.37 0.22; O 142: 1.84 1.60 0.66; Ga 42: -1.57 1.94 -0.79; O 159: -1.44 1.95 1.06; O 158: -1.94 -1.88 -0.05; O 147: 0.78 -1.97 -1.69; In 7: -1.27 -1.20 -2.09; In 32: 1.63 0.91 -2.01; In 25: -1.41 -1.20 2.05; In 18: 0.34 1.77 2.26; In 11: 3.18 0.03 0.57; O 121: 2.48 -2.03 0.79; O 131: -0.74 0.29 3.31; O 117: 0.13 -2.78 2.06; O 126: -3.20 1.02 -0.97; Zn 67: -3.63 -0.82 -0.14; In 10: 3.12 -1.55 -2.56", "about_this_form": ["Its H is bonded as at charge +1, and metals nearby trap the two further electrons. Except in Ga-rich films with no In, such forms nearly always lie over their site's form at +1 in HSE06, even with the Fermi level at the conduction edge.", "The film doesn't go back once this defect is undone, so its changes include a lasting rearrangement."], "atoms": [{"line": "O 1s of atom 79", "is": "a hydroxyl's O", "neighbours_(and_how_many_O_each_metal_has)": "Ga at 1.94 Å (5 O), In at 2.20 Å (6 O); H at 0.985 Å", "from_the_defect_Å": 0.99, "in_the_perfect_film": "In at 2.05 Å (5 O), In at 2.12 Å (5 O), In at 2.13 Å (6 O)", "moved_from_there_Å": 3.7, "initial-state_shift_in_r²SCAN_eV": 0.01, "of_which_the_change_from_the_perfect_film_eV": 0.17, "shift_with_the_hole_eV": {"r²SCAN": 0.63, "LAK": 0.76, "HSE06": 0.61}}, {"line": "In 3d of atom 32", "is": "a metal with a share of the trapped electrons", "neighbours": "O at 2.11, 2.13 and 2.21 Å; nearest metal In at 2.93 Å", "from_the_defect_Å": 2.74, "in_the_perfect_film": "O at 2.04, 2.05, 2.09, 2.21 and 2.42 Å; nearest metal Ga at 2.99 Å", "moved_from_there_Å": 0.23, "s_electrons_gained_in_r²SCAN": 0.13, "initial-state_shift_in_r²SCAN_eV": 0.49, "of_which_the_change_from_the_perfect_film_eV": 0.57, "shift_with_the_hole_eV": {"r²SCAN": -0.14, "LAK": -0.13, "HSE06": -0.16}}, {"line": "In 3d of atom 10", "is": "a metal with a share of the trapped electrons", "neighbours": "O at 2.09, 2.12, 2.19 and 2.53 Å; nearest metal In at 2.93 Å", "from_the_defect_Å": 4.32, "in_the_perfect_film": "O at 2.07, 2.09, 2.12, 2.15 and 2.48 Å; nearest metal Ga at 3.22 Å", "moved_from_there_Å": 0.57, "s_electrons_gained_in_r²SCAN": 0.07, "initial-state_shift_in_r²SCAN_eV": 0.72, "of_which_the_change_from_the_perfect_film_eV": 0.53, "shift_with_the_hole_eV": {"r²SCAN": 0.18, "LAK": 0.18, "HSE06": 0.18}}], "other_atoms_within_4_Å": {"columns": "the atom (and its neighbours), its distance from the defect in Å, its initial-state shift in r²SCAN, and the change in that from the perfect film, in eV", "rows": ["O 128 (In2Ga) 1.67 0.10 0.20", "Ga 53 (5 O) 2.47 0.25 0.06", "O 142 (In3, was In4) 2.53 -0.32 -0.08", "Ga 42 (4 O) 2.62 -0.02 0.09", "O 159 (InGa2) 2.64 -0.16 -0.15", "O 158 (In3Zn, was In3Ga) 2.70 -0.02 -0.22", "O 147 (In3Ga, was In2Ga) 2.71 0.13 0.45", "In 7 (6 O) 2.72 -0.30 0.30", "In 25 (6 O, was 5 O) 2.76 -0.23 -0.27", "In 18 (6 O) 2.89 -0.59 0.14", "In 11 (4 O, was 6 O) 3.24 0.94 0.56", "O 121 (In3Ga) 3.30 0.71 0.11", "O 131 (In3) 3.40 -0.62 -0.36", "O 117 (In3Ga) 3.46 -0.12 0.19", "O 126 (In2GaZn) 3.50 0.23 -0.01", "Zn 67 (5 O, was 4 O) 3.73 0.03 -0.13"]}, "initial-state_shifts_in_r²SCAN_of_the_cell's_98_O_other_than_a_hydroxyl's": {"mean_change_from_the_perfect_film_of_the_9_within_4_Å_eV": 0.01, "greatest_eV": {"here": 1.02, "at_the_same_sites_in_the_perfect_film": 0.85}, "number_over_+0.8_eV": {"here": 1, "at_the_same_sites_in_the_perfect_film": 1}}, "rough_addition_to_the_shifts_beside_the_defect_if_it_were_alone,_with_no_background_or_free_carriers,_as_a_point_charge_in_the_film's_calculated_static_permittivity_eV": -0.19, "mean_seconds_for_one_hole_on_16_vCPUs,_with_the_last_two_starting_from_r²SCAN's_orbitals": {"the start in PBEsol": 200, "r²SCAN": 367, "LAK": 516, "HSE06": 2534}, "run_times": ["r²SCAN ground state, with core levels and field gradients, in VASP, 2 runs (171 to 172 atoms): 719 to 823 s each on 16 vCPUs (AMD EPYC).", "single points with a core hole in r²SCAN, then LAK, then HSE06, in VASP, 3 runs (172 atoms): 2,747 to 4,126 s each on 16 vCPUs (AMD EPYC).", "LAK ground state, with core levels and field gradients, in VASP (172 atoms): 1,257 s on 16 vCPUs (AMD EPYC).", "HSE06 ground state, with core levels and field gradients, in VASP (172 atoms): 4,576 s on 16 vCPUs (AMD EPYC)."]}